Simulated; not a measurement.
{"formula": "Hf3GaC2", "space_group": "P6_3/mmc", "property": "Raman spectrum", "method": {"name": "harmonic modes at Γ, from force constants by perturbation theory in r²SCAN", "program": "The DFT code, with our own scripts for the modes and their symmetries", "known_error": "In our tests on 8 metals, half of 23 measured Raman lines were met within 2.1%, but three were 13 to 15% off."}, "notes": ["Only a few kinds of bond are examined in naming a mode's motion, so it may also stretch others.", "The lines' areas aren't calculated.", "The k-points can move a metal's low modes far: in our tests a denser mesh raised one by half in one metal, and made a large imaginary one real in another.", "The values leave out spin–orbit coupling."], "caution": "Some of these results are doubtful; see the notes after them.", "values": {"lines_allowed_by_symmetry": 7, "strongest_line_cm-1": null, "strongest_line_percent_of_area": null, "strongest_line_efficiency_1e-9_per_cm_per_sr": null, "total_efficiency_1e-9_per_cm_per_sr": null, "lines": [{"frequency_cm-1": 76, "symmetry": "E2g", "kinetic_energy_and_motion": "Hf 58%, Ga 40%"}, {"frequency_cm-1": 97, "symmetry": "E1g", "kinetic_energy_and_motion": "Hf 98%"}, {"frequency_cm-1": 116, "symmetry": "E2g", "kinetic_energy_and_motion": "Ga 60%, Hf 40%"}, {"frequency_cm-1": 146, "symmetry": "A1g", "kinetic_energy_and_motion": "Hf 99%"}, {"frequency_cm-1": 581, "symmetry": "E2g", "kinetic_energy_and_motion": "C 98%; stretches Hf–C"}, {"frequency_cm-1": 582, "symmetry": "E1g", "kinetic_energy_and_motion": "C 98%; stretches Hf–C"}, {"frequency_cm-1": 625, "symmetry": "A1g", "kinetic_energy_and_motion": "C 99%; stretches Hf–C"}], "optical_modes_by_where_symmetry_allows_them": {"Raman": "2A1g + 2E1g + 3E2g", "infrared": "3A2u + 3E1u", "neither Raman nor infrared": "3B1g + 3B2u + 3E2u"}}, "structure": {"cell": {"a": 3.291, "c": 19.188}, "sites": [["Hf", "2a", 0, 0, 0], ["Hf", "4f", "1/3", "2/3", 0.1334], ["Ga", "2b", 0, 0, 0.25], ["C", "4f", "1/3", "2/3", 0.5722]], "relaxed_in": "r²SCAN", "starting_structure": "a calculated one from the Alexandria database"}, "ground_state": {"method": "r²SCAN", "program": "dft", "energy_above_hull_meV_per_atom": 0, "magnetic_order": "none"}, "notes_on_the_results": {"notes": ["In r²SCAN the crystal has no gap, so any laser would be in resonance.", "A separate calculation of its harmonic spectrum, by frozen waves, found no imaginary mode at its own wavevectors."]}, "run_times": {"this_property": ["r²SCAN DFPT Γ-point phonons with their ground state (12 atoms, 675 k-points): 13 min on 16 vCPUs (AMD EPYC)."]}}